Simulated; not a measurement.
{"formula": "CoNi6Zn", "space_group": "P4/mmm", "property": "magnetocrystalline anisotropy and orbital moments", "method": {"name": "r²SCAN with spin–orbit coupling, in the projected form, by second variation, summed by tetrahedra, without the spins' canting", "program": "dft", "known_error": "On 20 ferromagnetic metals in our tests, given their measured structures and orders, it had the measured easy direction for 16 and the anisotropy constant within a factor of two for 10, but another order can reverse its sign. r²SCAN has no unique form for spins that can tilt. On 60 random magnets with small cells, in the DFT code but with smearing, older PAW data and coarser k-meshes, the spin–orbit part in its multicollinear form, which we trust less, differed from the projected form's by a median of 21%, and had the other sign for 6."}, "notes": ["The anisotropy field is 2K/M, the magnetic hardness is √(K/μ₀M²), and the bound on the energy product is for a coercivity as large as that field.", "The anisotropy is for 0 K, and includes the dipolar energy. We haven't tested the orbital moments against measurements.", "An element's sites are numbered as they come in the structure.", "The remaining notes are on the crystal's structure and ground state.", "r²SCAN puts the magnetic metals Cr, Fe and Co too low in energy beside many of their compounds, so one that has been made can seem unstable, most of all where that element is among its competing phases.", "r²SCAN can give a metal moments that are too large, or that the real one lacks, and can choose the wrong order."], "structure": {"cell": {"a": 3.505, "c": 7.032}, "sites": [["Co", "1a", 0, 0, 0], ["Ni", "1c", 0.5, 0.5, 0], ["Ni", "1d", 0.5, 0.5, 0.5], ["Ni", "4i", 0, 0.5, 0.244], ["Zn", "1b", 0, 0, 0.5]], "relaxed_in": "r²SCAN", "starting_structure": "a calculated one from the Alexandria database"}, "values": {"anisotropy_constant_MJ_per_m3": 0.49, "anisotropy_energy_meV_per_magnetic_atom": 0.038, "easy_axis": "c", "direction_is_clear_of_the_k_point_error": true, "anisotropy_field_T": 1.6, "magnetic_hardness_parameter": 1.02, "bound_on_the_energy_product_kJ_per_m3": 118, "spin_magnetisation_T": 0.77, "orbital_moments_μB": {"spins along c": {"Co": 0.076, "Ni1": 0.057, "Ni2": 0.029, "Ni3": 0.043}, "spins along a": {"Co": 0.081, "Ni1": 0.043, "Ni2": 0.039, "Ni3": 0.041}}}, "ground_state": {"method": "r²SCAN", "program": "dft", "energy_above_hull_meV_per_atom": 5, "magnetic_order": "ferromagnetic"}, "notes_on_the_results": {"notes": ["Spin–orbit coupling is added to the collinear state by second variation. In r²SCAN the spin moments within atomic spheres are Co 2.07, Ni1 0.80, Ni2 0.58, Ni3 0.71, Zn −0.04 μB. The magnetic atoms are taken to be those of Co, Ni1, Ni2 and Ni3.", "The easy axis is c. Spins at right angles to it, along a, cost 0.0378 meV per magnetic atom more, so K = 0.49 MJ/m³, to within about 0.05 from the k-points and how they are summed.", "In meV per magnetic atom, the energy along a less that along c is made of +0.0374 from spin–orbit coupling in second variation with smearing, +0.0042 from removing the smearing and −0.0038 from the dipolar fields between the atoms (without a sample's shape). Half the change in each element's spin–orbit energy is Co −0.0088, Ni +0.0471, Zn −0.0013. That splits what two elements cause together equally between them, and would add up to the first part if second order were exact.", "Orbital moments are means over a site's atoms, projected on orthogonalised (Löwdin) atomic orbitals, in second variation, and positive where parallel to the atom's spin.", "The dipolar part is summed over the spin density of the run without spin–orbit coupling. It leaves out each atom's field on itself, taking an atom to be all the points that lie nearest to it.", "In its projected form, r²SCAN sees the spin density only along the direction that is being tested, so a tilt of the spins away from that direction has no exchange field. Symmetry lets the spins cant when they lie along some of these directions. The projected form leaves out the energy of that canting, which can exceed the whole anisotropy, and reverse its sign.", "The finest k-mesh has 3,456 points. The directions' energies are summed on it by tetrahedra, which have no smearing but converge more slowly with the k-mesh. The density, the spin and orbital moments and the elements' shares have a Gaussian smearing of 0.1 eV. The PAW data and the cutoff, of 561 eV, are the defaults of the DFT code."]}, "run_times": {"this_property": ["r²SCAN single point (8 atoms, 432 k-points, spin-polarised): 33 s on 4 vCPUs (Intel Xeon).", "NumPy and SciPy, dipolar sum over the spin density: 4 s on 4 vCPUs (Intel Xeon).", "r²SCAN single point with force-theorem magnetic anisotropy, continued from the converged state (8 atoms, 432 k-points, 3,456-point k-mesh for the non-self-consistent bands, spin-polarised): 3.4 min on 4 vCPUs (Intel Xeon).", "Together these used 16 vCPU-minutes."]}}